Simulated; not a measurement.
{"formula": "Mn7Pd9", "space_group": "I4/mmm", "property": "surface energy and work function", "of": {"face": "(1 0 1)", "terminations": ["Mn2Pd2, with 2 Pd at 1.30 Å beneath it as cut", "2 Pd, with 2 Mn at 0.10 Å beneath it as cut"]}, "method": {"name": "r²SCAN on a slab", "program": "dft", "known_error": "In our r²SCAN tests on four faces of Fe and Ni, work functions were 0.25 to 1.0 eV too low, and Fe's mean surface energy matched measurement; other magnets' are untested."}, "notes": ["The slab was started in the crystal's magnetic order, and no other was tried at the face.", "The surface stress is rough: in our test on one face of a metal, it went from 0.8 to 1.9 N/m with the mesh and the thickness.", "The moments are sizes, for each element's outermost atoms, however deep those lie. Each is within a sphere whose radius is about 0.4 of its atom's shortest bond, so a change in that bond at the face changes the value by that alone.", "The slab's two sides differ, so its energy and stress are their means, and any pair of numbers is in the order of the terminations.", "The slab is bare and stoichiometric. A learned potential (PET-OMat) chose its cut and starting positions, from which r²SCAN relaxed it, with its middle held. A reconstruction may have been missed, and no other thickness was tried.", "The remaining notes are on the crystal's structure and ground state.", "r²SCAN can give a metal moments that are too large, or that the real one lacks, and can choose the wrong order.", "r²SCAN's large moments on Mn made several metals' volumes over 5% too large in our tests."], "values": {"mean_surface_energy_J_per_m2": 1.82, "work_function_eV": [4.08, 4.16], "mean_tensile_surface_stress_averaged_over_directions_N_per_m": 1.0, "outer_atoms_move_out_from_slab_middle_A": [{"Pd": -0.1, "Mn": -0.05}, {"Pd": -0.15}], "moment_within_spheres_of_topmost_atoms_μB": [{"Mn": 4.28}, {"Mn": 4.26}], "their_moment_within_spheres_in_the_crystal_μB": [{"Mn": 4.13}, {"Mn": 4.15}]}, "structure": {"cell": {"a": 8.037, "c": 7.321}, "sites": [["Mn", "2a", 0, 0, 0], ["Mn", "4c", 0, 0.5, 0], ["Mn", "8h", 0.2589, 0.2589, 0], ["Pd", "2b", 0, 0, 0.5], ["Pd", "16n", 0, 0.2518, 0.2399]], "relaxed_in": "r²SCAN", "starting_structure": "a calculated one from the Materials Cloud three-dimensional crystals database, as copied in the data set Massive Atomic Diversity", "slab": {"atoms": 32, "thickness_A": 10.8, "surface_cell": {"a": 6.76, "b": 6.76, "gamma": 107.1}}}, "ground_state": {"method": "r²SCAN", "program": "dft", "energy_above_hull_meV_per_atom": 0, "magnetic_order": "ferrimagnetic"}, "notes_on_the_results": {"notes": ["The cut breaks 34.3 Mn–Pd (2.66 to 2.76 Å), 11.4 Pd–Pd (2.78 to 2.86 Å) and 9.2 Mn–Mn (2.84 to 2.94 Å) bonds per nm², for the two new faces together.", "Another cut of this face gives 1.82 J/m², as the mean of its two sides.", "Another cut of this face gives 1.91 J/m²."]}, "run_times": {"this_property": ["The learned potential PET-OMat, first guess at the structure, which DFT may not use (16 atoms): 12 s on 4 vCPUs (Intel Xeon).", "The learned potential PET-OMat, screening and relaxations of candidate slabs, 3 runs (at most 96 atoms): from 55 s (1 face) to 2.5 min (12 faces) on 16 vCPUs (AMD EPYC), summing to 4.8 min.", "r²SCAN relaxation in a fixed cell, 5 runs (spin-polarised, cell with vacuum, 4 steps): from 63 s (32 atoms, 36 k-points) to 5.0 min (80 atoms, 16 k-points) on 16 vCPUs, summing to 13 min.", "r²SCAN single point, 8 runs (spin-polarised): from 67 s (32 atoms, 64 k-points, cell with vacuum) to 6.2 min (16 atoms, 725 k-points) on 16 vCPUs, summing to 20 min.", "r²SCAN single point (16 atoms, 768 k-points, spin-polarised): 2.2 min on 4 vCPUs (AMD EPYC 9R45).", "Together these used 10 vCPU-hours.", "These runs were for 5 cuts of its faces together."]}}